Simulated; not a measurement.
{"formula": "Y2Ge2O7", "space_group": "C2/m", "property": "refractive index and optical absorption", "method": {"name": "r²SCAN by independent particles, moved to HSE06's gap, without excitons, local fields, phonons or spin–orbit coupling", "program": "dft", "known_error": "In our tests on 54 crystals with direct gaps over 1.2 eV, it missed the refractive index measured below the gap by 3% on average, while Abbe numbers were about a quarter too high, and absorption near the edge was often only half the measured."}, "notes": ["The remaining notes are on the crystal's structure and ground state.", "The gap in r²SCAN is typically 20 to 30% too narrow, by our tests."], "values": {"refractive_index_at_long_wavelengths": 1.76, "electronic_permittivity": 3.09, "refractive_index_at_589_nm": 1.78, "refractive_index_at_589_nm_by_polarisation": {"at 6° from c": 1.76, "along b": 1.79, "nearly perpendicular to the bc plane": 1.79}, "birefringence_at_long_wavelengths": 0.037, "birefringence_at_589_nm": 0.039, "abbe_number": 53, "onset_of_direct_absorption_at_1_per_μm_eV": 6.01, "onset_above_band_gap_eV": 0.11, "onset_of_direct_absorption_at_10_per_μm_eV": 6.87, "direct_absorption_at_589_nm_per_μm": 0, "efficiency_of_an_ideal_solar_cell_0.5_μm_thick_by_direct_absorption_percent": 0.0}, "measured": ["Measured on Y2Ge2O7 (P41212): refractive index 1.84."], "structure": {"cell": {"a": 7.004, "b": 9.136, "c": 4.956, "beta": 102.1}, "sites": [["Y", "4g", 0, 0.3058, 0], ["Ge", "4i", 0.2286, 0, 0.4104], ["O", "2c", 0, 0, 0.5], ["O", "4i", 0.3972, 0, 0.7241], ["O", "8j", 0.2399, 0.1578, 0.2139]], "relaxed_in": "r²SCAN", "starting_structure": "a calculated one from the Alexandria database"}, "ground_state": {"method": "r²SCAN", "program": "dft", "energy_above_hull_meV_per_atom": 23, "magnetic_order": "none"}, "notes_on_the_results": {"notes": ["Every transition is moved up by 1.14 eV, which makes the least direct gap 5.90 eV, as in HSE06. That is also its band gap.", "The transition across r²SCAN's least direct gap, at Γ, is allowed: its Kane energy 2|p|²/m is 1.40 eV, as a mean over polarisations.", "Some polarisation reaches 1 per μm at 5.91 eV, and at 6.59 eV all of them do, a spread of 0.67 eV. The first polarisation lies at 33° from a and the last along b, 90° apart.", "Up to 13 eV, the mean ε₂, smoothed, has peaks of 4.3 at 9.1 eV and 4.2 at 11.1 eV.", "The onsets share the error of HSE06's gap. In our tests on crystals other than halides to which it gave 4 to 6 eV, HSE06 missed 14 measured band gaps by 0.4 eV on average, nearly always too narrow, and 28 edges of absorption by as much, either way.", "The remaining notes are on the crystal's structure and ground state.", "The crystal lies 23 meV per atom above another structure of this formula, one from the Materials Project in space group Fd-3m.", "Another structure of this formula, a measured one (COD 2016209) in space group P4_32_12, lies 14 meV per atom below the crystal."]}, "run_times": {"this_property": ["HSE06 single point with band energies (11 atoms, 36 k-points, bands at 5 k-points): 14 s on 16 vCPUs (AMD EPYC).", "r²SCAN single point with independent-particle optics, 2 runs (11 atoms, 120 k-points): 11 s (1 k-point for the optics, 32 empty bands) and 2.6 min (44 empty bands) on 4 vCPUs (AMD EPYC).", "Together these used 15 vCPU-minutes."]}}